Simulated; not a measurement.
{"formula": "MnGa2TeS3", "space_group": "P1", "property": "relaxed structure and formation energy", "method": {"name": "r²SCAN", "program": "dft", "known_error": "On compounds other than oxides and halides in our tests, it missed measured formation enthalpies by 0.06 eV per atom and volumes by 1.6% on average. Its competing phases and elements may have used any of our builds. Put on one zero, their energies agreed within 0.13 meV per atom in nine of ten, but about one magnetic run in fifty ended in another state."}, "notes": ["A learned potential took the relaxation's first steps, and DFT finished it. No distortion of lower symmetry was looked for, except any that an order of spins or orbitals brings, so the crystal may be unstable against one.", "The values with spin–orbit coupling rest on a further run, with no atom moved and the spins started along c. All the others leave it out.", "The hull is built from a list of measured and predicted phases of these elements, in the same method. Most of those were relaxed by a learned potential and then loosely by DFT, which in a few left the potential's cell as it was.", "In our tests the cohesive energies of 22 transition metals missed by 0.4 eV per atom on average, and a compound carries its elements' errors in proportion.", "A label such as Ga1 counts that element's sites, in the structure's order.", "Our list of phases has no other structure of this formula, so none was compared.", "Its gap is called direct or indirect in the zone of the magnetic cell, which is twice as large as the crystal's primitive cell and folds its bands.", "r²SCAN can choose the wrong magnetic order, or give one to a crystal that really has none."], "caution": "Some of these results are doubtful; see the notes after them.", "structure": {"cell": {"a": 5.557, "b": 5.757, "c": 6.502, "alpha": 113.34, "beta": 113.66, "gamma": 91.7}, "sites": [["Mn", "1a", 0, 0, 0], ["Ga", "1a", 0.2016, 0.734, 0.4651], ["Ga", "1a", 0.4599, 0.5117, 0.9772], ["Te", "1a", 0.5934, 0.1371, 0.6883], ["S", "1a", 0.1025, 0.6267, 0.7305], ["S", "1a", 0.3428, 0.4016, 0.2333], ["S", "1a", 0.8368, 0.8504, 0.23]], "relaxed_in": "r²SCAN", "before_relaxation": {"source": "a calculated one from the Open Quantum Materials Database", "space_group": "P1", "cell": {"a": 5.568, "b": 5.685, "c": 6.533, "alpha": 113.06, "beta": 113.57, "gamma": 91.75}, "sites": [["Mn", "1a", 0, 0, 0], ["Ga", "1a", 0.203, 0.7377, 0.4697], ["Ga", "1a", 0.4637, 0.5199, 0.9857], ["Te", "1a", 0.6021, 0.144, 0.6953], ["S", "1a", 0.097, 0.6256, 0.7329], ["S", "1a", 0.3454, 0.3981, 0.2386], ["S", "1a", 0.8404, 0.8669, 0.2384]]}}, "values": {"formation_energy_eV_per_atom": -0.784, "energy_above_hull_meV_per_atom": 34, "cohesive_energy_eV_per_atom": 3.65, "band_gap_eV": 2.1, "gap_is_direct": false, "least_direct_gap_eV": 2.19, "density_g_per_cm3": 4.07, "volume_Å3_per_atom": 24.35, "magnetic_order": "antiferromagnetic", "kind_of_order_is_decided_in_this_method": true, "net_moment_μB_per_formula_unit": 0.0, "formation_energy_with_spin_orbit_eV_per_atom": -0.781, "band_gap_with_spin_orbit_eV": 2.06, "dimensions_of_bonding": 3, "is_polar": true, "nearest_neighbours_Å": {"Ga–S": 2.29, "Mn–S": 2.42, "Ga–Te": 2.59}, "neighbours": {"Mn": "3 S (1 at 2.42 and 2 at 2.43 Å) and 1 Te at 2.74 Å [MnS₃Te tetrahedron, angles 100 to 118°]", "Ga1 and Ga2": "3 S at 2.29 to 2.31 Å and 1 Te at 2.59 Å [GaS₃Te tetrahedron, angles 104 to 115°]", "Te": "2 Ga at 2.59 Å and 1 Mn at 2.74 Å", "S1, S2 and S3": "2 Ga at 2.29 to 2.31 Å and 1 Mn at 2.42 to 2.43 Å"}, "shortest_distances_of_other_pairs_Å": {"Mn–Ga": 3.71, "Ga–Ga": 3.78}, "lowest_mixture_of_other_formulas": [{"formula": "Ga2TeS2", "space_group": "I4_1md", "share_of_atoms": 0.714, "formation_energy_eV_per_atom": -0.698, "structure_is_from": "the Materials Project"}, {"formula": "MnS", "space_group": "F-43m", "share_of_atoms": 0.286, "formation_energy_eV_per_atom": -1.12, "structure_is_from": "the Materials Project"}], "energy_above_that_mixture_meV_per_atom": 34}, "notes_on_the_results": {"notes": ["Through its 1 Te and 3 S, Mn shares corners with 8 Ga. Through its 1 Te and 3 S, each Ga shares corners with 4 Mn and 4 Ga (Ga–S/Te–Ga 106 to 112°).", "The formation energy is relative to antiferromagnetic δ-Mn (lower in r²SCAN than its usual form), α-Ga, trigonal Te and orthorhombic S₈.", "The MnS in the mixture lies 45 meV per atom below its usual form, which is in space group Fm-3m (COD 9008675).", "Without a U, the gap in r²SCAN of a compound with moments on an open d shell can be several times too narrow."]}, "run_times": {"relaxation_and_ground_state": ["The learned potential PET-OMat, first guess at the structure, which DFT may not use (7 atoms): 9 s on 4 vCPUs (Intel Xeon).", "r²SCAN single point, 2 runs (7 atoms, 4×4×4 k-mesh, spin-polarised): 38 s (light settings) and 50 s on 4 vCPUs (Intel Xeon).", "r²SCAN single point, 10 runs (spin-polarised): from 7 s (14 atoms, 32 k-points, light settings) to 35 s (14 atoms, 147 k-points) on 16 vCPUs (AMD EPYC), summing to 2.5 min.", "r²SCAN relaxation (7 atoms, 4×4×4 k-mesh, spin-polarised, 6 steps): 14 s on 16 vCPUs (AMD EPYC).", "r²SCAN single point with band energies, 3 runs (14 atoms, spin-polarised): from 9 s (24 k-points, bands at 12 k-points) to 58 s (147 k-points, bands at 135 k-points) on 16 vCPUs (AMD EPYC), summing to 1.8 min.", "r²SCAN+SOC single point with band energies (14 atoms, 24 k-points, bands at 12 k-points): 80 s on 16 vCPUs (AMD EPYC).", "Together these used 99 vCPU-minutes."]}}